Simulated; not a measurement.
{"material": "amorphous Zn₀.₉Hf₀.₁O₀.₆₇N₀.₂₉ on Si", "family": "amorphous insulators on silicon, germanium and other cubic channels", "design": {"channel": "Si", "host": "Zn", "guest": "Hf", "share": 0.1, "nitrogen": 0.3}, "what": "one cell of amorphous Zn₀.₉Hf₀.₁O₀.₆₇N₀.₂₉", "formula": "Hf7Zn63N20O47", "method": "Quenched from the melt with the learned potential PET-MAD, which also gave the vibrations, and relaxed with its cell in r²SCAN (our DFT code). The gap with vibrations is from one snapshot, so its difference from the gap at rest is noisy. A gap is at Γ. It passes over one filled level for every 20 anions, and up to as many empty ones that are spread over fewer than ten atoms. The optical permittivity is from r²SCAN in VASP.", "check_against_measurements": {"summary": "This method failed its check, against internal photoemission from one group on 12 channels and photoemission from seven groups on silicon. Between channels, a change in the insulator's conduction edge over the channel's valence edge was 0.68 eV off (root mean square), where 0.5 was allowed and predicting no change gives 0.70. A change of insulator was 0.69 eV off for electrons, against 0.64, and 0.87 for holes, against 0.92. Without silica, both were about twice as far off as predicting no change. Against internal photoemission, the conduction edges of insulators other than silica lay 0.5 eV too low on silicon, on average, and 0.5 eV too high on germanium. Barriers for holes were 0.7 eV too high on average, and Al₂O₃'s and HfO₂'s on silicon 0.9 to 2.3 eV too high. Nine of the alloy channels weren't compared, SiGe among them. The channel's gap, which the barrier for electrons subtracts, is unchecked, as are the density, the permittivity and the bonds.", "properties": {}}, "caveats": ["By our own rule, a cell is partly crystallised if its cations' strongest Bragg peak is over half a perfect crystal's. Glassy ones have 0.15 to 0.4 of it, and some lie between.", "The hybrid's gaps of these glasses can miss those of real films by about 2 eV either way. Silica's is 9.9 eV against a measured 8.9 (Afanas'ev and Stesmans, 2000)."], "quench_ps": 15.9, "partly_crystallised": false, "density_g_cm3": 5.896, "optical_permittivity_zz": 5.22, "gap_ev": {"r2scan": 1.059, "hse06": 1.991, "dielectric_dependent_pbe0": 2.237, "dielectric_dependent_pbe0_with_vibrations": 2.174}, "cations": {"Hf": {"anions_around": 5.714, "median_bond_angstrom": 2.107}, "Zn": {"anions_around": 3.587, "median_bond_angstrom": 1.978}}, "largest_force_left_ev_angstrom": 0.061, "structure_from_learned_potential": {"lattice_angstrom": [[12.175, 0.0, 0.0], [0.0, 12.175, 0.0], [0.0, 0.0, 12.175]], "sites_fractional": [["O", 0.1681, 0.8728, 0.2264], ["Zn", 0.6957, 0.3642, 0.8727], ["O", 0.5452, 0.0767, 0.0069], ["O", 0.9602, 0.7333, 0.5862], ["Zn", 0.2079, 0.8707, 0.3838], ["Zn", 0.0217, 0.8127, 0.0109], ["Zn", 0.5717, 0.2494, 0.0515], ["Zn", 0.1296, 0.0132, 0.1516], ["Zn", 0.3441, 0.8809, 0.0356], ["O", 0.0189, 0.1551, 0.9746], ["N", 0.6848, 0.1714, 0.3764], ["O", 0.7811, 0.6784, 0.2328], ["O", 0.8772, 0.3229, 0.5601], ["Zn", 0.1446, 0.2534, 0.2831], ["O", 0.274, 0.4674, 0.4104], ["N", 0.861, 0.3463, 0.8795], ["N", 0.4515, 0.6009, 0.83], ["O", 0.7268, 0.8848, 0.0187], ["Hf", 0.4636, 0.704, 0.168], ["O", 0.9338, 0.8242, 0.3722], ["O", 0.1735, 0.7105, 0.3874], ["Hf", 0.1553, 0.0442, 0.615], ["Zn", 0.5318, 0.1921, 0.4128], ["N", 0.9541, 0.3522, 0.1463], ["Zn", 0.724, 0.6346, 0.0926], ["O", 0.5559, 0.8806, 0.4976], ["O", 0.0612, 0.1242, 0.2404], ["O", 0.6849, 0.3126, 0.1377], ["O", 0.0496, 0.3378, 0.3803], ["Zn", 0.8348, 0.9796, 0.0769], ["O", 0.6336, 0.9249, 0.7889], ["Zn", 0.9365, 0.6337, 0.2392], ["Zn", 0.9875, 0.5926, 0.0312], ["Zn", 0.2403, 0.5729, 0.0073], ["O", 0.3674, 0.4946, 0.0652], ["Zn", 0.9353, 0.9028, 0.5259], ["Zn", 0.9026, 0.194, 0.87], ["O", 0.4758, 0.3964, 0.2967], ["Zn", 0.0949, 0.4174, 0.1148], ["Zn", 0.1537, 0.1044, 0.9266], ["Zn", 0.9065, 0.13, 0.6094], ["Zn", 0.309, 0.0748, 0.4209], ["Zn", 0.8143, 0.619, 0.8775], ["Zn", 0.6317, 0.3842, 0.2678], ["Zn", 0.4417, 0.2812, 0.841], ["Zn", 0.3098, 0.3418, 0.024], ["O", 0.2471, 0.0339, 0.0452], ["O", 0.6595, 0.0893, 0.5962], ["Hf", 0.8313, 0.4107, 0.7051], ["Zn", 0.1386, 0.4861, 0.6744], ["N", 0.8844, 0.0504, 0.4674], ["N", 0.4656, 0.2853, 0.5275], ["O", 0.4201, 0.2373, 0.1034], ["O", 0.6988, 0.3138, 0.71], ["N", 0.8281, 0.742, 0.7836], ["Zn", 0.0466, 0.3144, 0.537], ["O", 0.729, 0.6953, 0.4506], ["Zn", 0.0075, 0.423, 0.8821], ["O", 0.547, 0.7334, 0.3035], ["Zn", 0.2018, 0.8697, 0.8571], ["O", 0.4541, 0.5911, 0.5004], ["Hf", 0.721, 0.0191, 0.4612], ["O", 0.7733, 0.8841, 0.5845], ["Zn", 0.4074, 0.1619, 0.6101], ["Zn", 0.7485, 0.8404, 0.8719], ["Zn", 0.7328, 0.1801, 0.2287], ["Zn", 0.3479, 0.0316, 0.7765], ["N", 0.3009, 0.3489, 0.8627], ["O", 0.8177, 0.5448, 0.6072], ["Zn", 0.8778, 0.4871, 0.4764], ["O", 0.8182, 0.1229, 0.1189], ["N", 0.877, 0.0824, 0.7612], ["Zn", 0.1199, 0.487, 0.3646], ["Zn", 0.5757, 0.8465, 0.6603], ["Zn", 0.5914, 0.2225, 0.6543], ["O", 0.2319, 0.3329, 0.1685], ["N", 0.0534, 0.8493, 0.8646], ["Zn", 0.3295, 0.4936, 0.8108], ["Zn", 0.9622, 0.1958, 0.1195], ["N", 0.76, 0.4228, 0.3588], ["Zn", 0.4977, 0.5186, 0.9702], ["N", 0.1049, 0.5043, 0.9727], ["Zn", 0.8405, 0.3958, 0.0437], ["O", 0.1536, 0.0064, 0.4374], ["Zn", 0.9857, 0.9794, 0.7999], ["Zn", 0.3146, 0.6274, 0.4214], ["Zn", 0.3916, 0.6321, 0.6436], ["Zn", 0.5908, 0.589, 0.7599], ["Zn", 0.9113, 0.3954, 0.2878], ["N", 0.1971, 0.1011, 0.7764], ["O", 0.7193, 0.5126, 0.7989], ["O", 0.05, 0.9259, 0.6454], ["N", 0.9743, 0.5565, 0.3727], ["Zn", 0.987, 0.7731, 0.7401], ["O", 0.5519, 0.3622, 0.9319], ["O", 0.0598, 0.164, 0.5728], ["O", 0.3631, 0.8463, 0.3987], ["N", 0.3512, 0.8924, 0.8736], ["O", 0.455, 0.0624, 0.3474], ["N", 0.0313, 0.7114, 0.134], ["Hf", 0.7904, 0.7124, 0.6147], ["Zn", 0.4645, 0.434, 0.4566], ["O", 0.2916, 0.7212, 0.0725], ["Zn", 0.5678, 0.707, 0.4728], ["Zn", 0.3776, 0.2684, 0.2521], ["Zn", 0.322, 0.4745, 0.2288], ["Zn", 0.5881, 0.9313, 0.0708], ["Zn", 0.7655, 0.2842, 0.4504], ["O", 0.4181, 0.7876, 0.6653], ["Zn", 0.0114, 0.0765, 0.3822], ["O", 0.3479, 0.6371, 0.2628], ["Zn", 0.0192, 0.6935, 0.4451], ["N", 0.8348, 0.5592, 0.0174], ["O", 0.9836, 0.9399, 0.1038], ["N", 0.4637, 0.8761, 0.1497], ["Zn", 0.7719, 0.8036, 0.335], ["O", 0.6256, 0.6933, 0.6468], ["O", 0.678, 0.9313, 0.321], ["O", 0.1624, 0.5385, 0.2114], ["N", 0.4761, 0.1511, 0.7624], ["O", 0.1912, 0.3412, 0.6174], ["Zn", 0.4093, 0.7548, 0.8281], ["Hf", 0.1908, 0.7028, 0.2091], ["Hf", 0.5055, 0.9033, 0.329], ["O", 0.2539, 0.5789, 0.6973], ["Zn", 0.5553, 0.0479, 0.8503], ["Zn", 0.7375, 0.5762, 0.3482], ["O", 0.5704, 0.6252, 0.0728], ["Zn", 0.2199, 0.2601, 0.758], ["Zn", 0.749, 0.0079, 0.7062], ["N", 0.3255, 0.0322, 0.5855], ["O", 0.0011, 0.4395, 0.7201], ["O", 0.2802, 0.2232, 0.3693], ["Zn", 0.292, 0.3269, 0.4948], ["Zn", 0.3922, 0.0909, 0.0576], ["Zn", 0.997, 0.8512, 0.2341], ["Zn", 0.3923, 0.8936, 0.5512]]}, "structure_after_r2scan": {"lattice_angstrom": [[12.146, 0.078, -0.112], [0.078, 12.261, 0.268], [-0.112, 0.268, 12.111]], "sites_fractional": [["O", 0.1611, 0.8662, 0.2317], ["Zn", 0.6873, 0.3657, 0.8689], ["O", 0.5663, 0.0828, 0.0072], ["O", 0.9613, 0.7393, 0.5826], ["Zn", 0.2001, 0.8639, 0.3896], ["Zn", 0.0261, 0.8091, 0.0112], ["Zn", 0.573, 0.243, 0.0482], ["Zn", 0.1354, 0.0098, 0.1531], ["Zn", 0.343, 0.8942, 0.0265], ["O", 0.0289, 0.171, 0.973], ["N", 0.6884, 0.1783, 0.376], ["O", 0.774, 0.688, 0.2307], ["O", 0.877, 0.3301, 0.5595], ["Zn", 0.1411, 0.2491, 0.2836], ["O", 0.2754, 0.4557, 0.4047], ["N", 0.8516, 0.3422, 0.8819], ["N", 0.4521, 0.6005, 0.8251], ["O", 0.7393, 0.8826, 0.017], ["Hf", 0.4568, 0.7247, 0.1746], ["O", 0.9328, 0.8242, 0.3671], ["O", 0.1812, 0.7044, 0.3907], ["Hf", 0.1542, 0.0417, 0.6148], ["Zn", 0.5352, 0.2022, 0.4075], ["N", 0.9481, 0.3495, 0.1482], ["Zn", 0.7125, 0.6361, 0.0946], ["O", 0.5576, 0.9237, 0.4959], ["O", 0.0645, 0.1187, 0.2397], ["O", 0.6846, 0.3144, 0.1329], ["O", 0.0453, 0.3349, 0.3763], ["Zn", 0.8415, 0.9854, 0.069], ["O", 0.6325, 0.9248, 0.7884], ["Zn", 0.9294, 0.6381, 0.2424], ["Zn", 0.9752, 0.592, 0.0405], ["Zn", 0.2298, 0.527, 0.9985], ["O", 0.3638, 0.4847, 0.0611], ["Zn", 0.9391, 0.8996, 0.5239], ["Zn", 0.9014, 0.1933, 0.8693], ["O", 0.474, 0.3861, 0.2934], ["Zn", 0.0894, 0.4127, 0.1209], ["Zn", 0.1618, 0.1033, 0.9357], ["Zn", 0.9086, 0.1184, 0.61], ["Zn", 0.3055, 0.0633, 0.4152], ["Zn", 0.8102, 0.6161, 0.881], ["Zn", 0.6308, 0.3851, 0.2609], ["Zn", 0.438, 0.2786, 0.8426], ["Zn", 0.312, 0.3212, 0.0261], ["O", 0.2578, 0.0342, 0.0547], ["O", 0.6708, 0.1005, 0.6011], ["Hf", 0.8299, 0.4107, 0.706], ["Zn", 0.1379, 0.4767, 0.6765], ["N", 0.8848, 0.0451, 0.469], ["N", 0.4698, 0.2841, 0.5265], ["O", 0.4224, 0.2237, 0.1053], ["O", 0.6932, 0.3231, 0.7059], ["N", 0.8296, 0.7393, 0.7829], ["Zn", 0.0447, 0.3118, 0.5354], ["O", 0.7273, 0.7003, 0.4477], ["Zn", 0.9975, 0.4108, 0.8895], ["O", 0.5306, 0.7571, 0.3201], ["Zn", 0.2075, 0.8617, 0.8533], ["O", 0.4534, 0.5815, 0.5015], ["Hf", 0.7185, 0.0234, 0.4663], ["O", 0.7663, 0.8846, 0.5888], ["Zn", 0.4076, 0.1622, 0.6082], ["Zn", 0.7523, 0.8378, 0.8702], ["Zn", 0.7379, 0.1787, 0.228], ["Zn", 0.347, 0.0333, 0.7758], ["N", 0.2941, 0.3458, 0.8636], ["O", 0.8224, 0.5484, 0.606], ["Zn", 0.8829, 0.4855, 0.4781], ["O", 0.822, 0.123, 0.1189], ["N", 0.8825, 0.0801, 0.7666], ["Zn", 0.1178, 0.4803, 0.3577], ["Zn", 0.5893, 0.8542, 0.6489], ["Zn", 0.5908, 0.227, 0.6526], ["O", 0.2304, 0.326, 0.1667], ["N", 0.0595, 0.844, 0.8655], ["Zn", 0.3338, 0.4899, 0.8087], ["Zn", 0.9663, 0.1963, 0.1175], ["N", 0.7559, 0.4283, 0.3563], ["Zn", 0.493, 0.524, 0.9747], ["N", 0.0846, 0.5026, 0.9742], ["Zn", 0.8238, 0.3897, 0.0472], ["O", 0.1456, 0.9964, 0.4444], ["Zn", 0.0011, 0.9834, 0.8057], ["Zn", 0.3119, 0.6106, 0.4217], ["Zn", 0.3888, 0.6326, 0.6406], ["Zn", 0.591, 0.5913, 0.7548], ["Zn", 0.9017, 0.3915, 0.2865], ["N", 0.1898, 0.0952, 0.7801], ["O", 0.7205, 0.5145, 0.7962], ["O", 0.0506, 0.9239, 0.6513], ["N", 0.978, 0.5586, 0.3762], ["Zn", 0.9868, 0.778, 0.7413], ["O", 0.546, 0.3651, 0.931], ["O", 0.057, 0.1609, 0.5682], ["O", 0.3559, 0.8991, 0.3922], ["N", 0.3566, 0.8902, 0.8652], ["O", 0.4576, 0.0904, 0.3142], ["N", 0.0292, 0.7086, 0.1368], ["Hf", 0.7936, 0.7126, 0.6138], ["Zn", 0.4617, 0.4296, 0.4516], ["O", 0.3026, 0.7468, 0.0905], ["Zn", 0.567, 0.6933, 0.4728], ["Zn", 0.3783, 0.2503, 0.2552], ["Zn", 0.3273, 0.4674, 0.2267], ["Zn", 0.6058, 0.9352, 0.0707], ["Zn", 0.765, 0.2881, 0.4528], ["O", 0.4245, 0.7842, 0.6525], ["Zn", 0.0082, 0.0722, 0.3796], ["O", 0.355, 0.6322, 0.265], ["Zn", 0.0208, 0.6921, 0.4454], ["N", 0.8214, 0.5544, 0.026], ["O", 0.9909, 0.9421, 0.0933], ["N", 0.4702, 0.9035, 0.1467], ["Zn", 0.7705, 0.8117, 0.3312], ["O", 0.6254, 0.6964, 0.6373], ["O", 0.6812, 0.9438, 0.3183], ["O", 0.1687, 0.5356, 0.2068], ["N", 0.4735, 0.1528, 0.7633], ["O", 0.1887, 0.3365, 0.6155], ["Zn", 0.4134, 0.7552, 0.8201], ["Hf", 0.1931, 0.7006, 0.2082], ["Hf", 0.5093, 0.9269, 0.3278], ["O", 0.2535, 0.5702, 0.6874], ["Zn", 0.5585, 0.0491, 0.8531], ["Zn", 0.7377, 0.5817, 0.35], ["O", 0.555, 0.6366, 0.0825], ["Zn", 0.2131, 0.254, 0.7613], ["Zn", 0.7514, 0.0105, 0.7156], ["N", 0.3239, 0.0374, 0.5877], ["O", 0.0017, 0.4296, 0.7247], ["O", 0.2745, 0.2146, 0.3743], ["Zn", 0.29, 0.3168, 0.4951], ["Zn", 0.4203, 0.0669, 0.1092], ["Zn", 0.9941, 0.8509, 0.2277], ["Zn", 0.3961, 0.9044, 0.5543]]}, "run_times": ["r²SCAN and HSE06 on the channel's crystal in our DFT code (8 atoms): 26 s on 16 vCPUs (Intel Xeon).", "melt, quench and vibrations of the glass with PET-MAD, 6 runs (137 atoms): 4,224 to 4,928 s each on 4 vCPUs (AMD EPYC).", "r²SCAN relaxation of the glass in our DFT code, 6 runs (137 atoms): 368 to 1,154 s each on 16 vCPUs (AMD EPYC, Intel Xeon).", "levels of the glass in our DFT code, once with HSE06 and twice with dielectric-dependent PBE0, 6 runs (137 atoms): 830 to 1,463 s each on 16 vCPUs (AMD EPYC, Intel Xeon).", "melt and quench of the insulator on the channel with PET-MAD, 10 runs (260 atoms): 600 to 1,435 s each on 16 vCPUs (AMD EPYC, Intel Xeon).", "r²SCAN relaxation of the stack in our DFT code, 10 runs (260 atoms): 284 to 438 s each on 16 vCPUs (AMD EPYC, Intel Xeon)."]}